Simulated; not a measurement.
{"formula": "LaRhAl5", "space_group": "P4/mmm", "property": "plasma frequency and Fermi velocity", "method": {"name": "r²SCAN", "program": "The DFT code and BoltzTraP2 26.3.1", "known_error": "In our tests on 28 metals, its plasma frequencies missed the measured ones by 13% in the median and were mostly too high, most of all in the magnets Fe and FeSn, at 1.7 and 2.6 times the measured."}, "notes": ["BoltzTraP2 interpolated the bands from 147 irreducible k-points. The sums over the Fermi surface are at 300 K, without spin–orbit coupling. The plasma frequency is Drude's, unscreened. All electrons are taken to have one mean free path λ, which isn't calculated. Correlations that make electrons heavier are left out."], "structure": {"cell": {"a": 4.361, "c": 7.111}, "sites": [["La", "1a", 0, 0, 0], ["Rh", "1b", 0, 0, 0.5], ["Al", "1c", 0.5, 0.5, 0], ["Al", "4i", 0, 0.5, 0.3128]], "relaxed_in": "r²SCAN", "starting_structure": "a calculated one from the Alexandria database"}, "values": {"plasma_frequency_eV": 4.86, "rms_fermi_velocity_1e5_m_per_s": 8.42, "resistivity_times_mean_free_path_1e-16_ohm_m2": 17.9, "lowest_plasma_frequency_eV": 3.41, "highest_plasma_frequency_eV": 5.44, "resistivity_times_mean_free_path_along_best_axis_1e-16_ohm_m2": 14.4, "resistivity_times_mean_free_path_along_worst_axis_1e-16_ohm_m2": 34.3}, "ground_state": {"method": "r²SCAN", "program": "dft", "energy_above_hull_meV_per_atom": 86, "magnetic_order": "none"}, "notes_on_the_results": {"notes": ["The plasma frequency is 5.44 eV in the ab plane and 3.41 along c, with a root mean square of 4.86. On their own k-mesh, these sums have 0.25 states per eV and atom at the Fermi level.", "The resistivity times λ is 14.4 × 10⁻¹⁶ Ω m² in the ab plane and 34.3 along c, with a harmonic mean of 17.9."]}, "run_times": {"this_property": ["r²SCAN single point with band energies, 2 runs (7 atoms, 384 k-points): 9 s (bands at 65 k-points) and 11 s (bands at 147 k-points) on 4 vCPUs (AMD EPYC).", "r²SCAN single point with band energies (7 atoms, 384 k-points, bands at 320 k-points): 5 s on 16 vCPUs (AMD EPYC).", "BoltzTraP2, band interpolation and Boltzmann transport, 2 runs (7 atoms, 4 bands): 7 s (65 irreducible k-points) and 8 s (147 irreducible k-points) on 4 vCPUs (Intel Xeon).", "Together these used 3.7 vCPU-minutes."]}}